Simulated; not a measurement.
{"formula": "Mg3Al2Si3O12", "space_group": "Ia-3d", "property": "the elastic constants, and the bulk, shear and Young's moduli, in a hybrid", "method": {"name": "small strains in a hybrid, starting from the crystal as relaxed in HSEsol", "program": "dft", "run_in": "HSEsol", "as_run": ["The DFT code strained the relaxed crystal in HSEsol. Its stresses are corrected for a coarse k-mesh by runs of r²SCAN."], "in_general": "The crystal is strained slightly along each independent direction, in the hybrid that relaxed it and its own magnetic order. Each cell's atoms are relaxed on a coarse k-mesh, and r²SCAN's change of stress on a fine one corrects for that, except in a magnetic or correlated insulator, or where a strain nearly closes r²SCAN's gap. The moduli are Hill's means at 0 K. The DFT code relaxes the crystal and each strained cell's atoms, and gives the stresses. Our own scripts combine them and fit the constants."}, "notes": ["The DFT code strained the relaxed crystal in HSEsol. Its stresses are corrected for a coarse k-mesh by runs of r²SCAN."], "structure": {"cell": {"a": 11.375}, "sites": [["Mg", "24c", 0.125, 0, 0.25], ["Al", "16a", 0, 0, 0], ["Si", "24d", 0.375, 0, 0.25], ["O", "96h", 0.0328, 0.551, 0.3468]], "relaxed_in": "HSEsol", "starting_structure": "a measured one from the Crystallography Open Database"}, "values": {"bulk_modulus_in_GPa": 180, "shear_modulus_in_GPa": 95, "Young's_modulus_in_GPa": 243}, "notes_on_the_results": {"notes": ["Elastic constants in GPa (atoms relaxed under strains of about 1%): C₁₁ = 309, C₁₂ = 116, C₄₄ = 94.3.", "A polycrystal, by Hill's mean: bulk modulus 180 GPa, shear modulus 95.3 GPa, Young's modulus 243 GPa, Poisson's ratio 0.28.", "Held at the hybrid's lattice and not its own, and with its atoms relaxed, r²SCAN gives a bulk modulus of 191 GPa and a shear modulus of 99.7 GPa."]}, "run_times": {"this_calculation": ["r²SCAN relaxation in a fixed cell for the elastic constants, 3 runs (80 atoms, 3×3×3 k-mesh): from 16 s (4 steps) to 86 s (5 steps) on 16 vCPUs, summing to 2.4 min.", "HSEsol relaxation in a fixed cell for the elastic constants, 2 runs (80 atoms, 2 k-points): 4.7 min (5 steps) and 13 min (7 steps) on 16 vCPUs.", "r²SCAN single point for the elastic constants, 2 runs (80 atoms, 2 k-points): 10 s each on 4 vCPUs (AMD EPYC).", "r²SCAN single point for the elastic constants, 2 runs (80 atoms, 3×3×3 k-mesh): 19 to 27 s each on 16 vCPUs (Intel Xeon).", "Together these used 5.5 vCPU-hours."]}}